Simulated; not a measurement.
{"formula": "Pd2SnSb", "space_group": "Pmma", "property": "Bader charges", "method": {"name": "r²SCAN, with Bader's analysis of the density", "program": "our DFT code", "known_error": "In our tests on over 100 crystals, our DFT code's and VASP's mean charges of an element differed by 0.01 e in the median, and by about 0.3 e at most, in perchlorates, where our DFT code's match a calculation with all the electrons."}, "notes": ["Sites are numbered by element in the order of the structure's list, and are given only where an element's atoms differ by 0.05 e or more.", "A Bader charge is not an oxidation state: in a salt it's usually smaller, and in an alloy it also counts how the atoms share the space.", "Our own script averages the atoms' charges, and gives any maximum of the density on a bond between two like atoms of a non-metal or metalloid to those atoms.", "Electrons between the atoms, as in an electride, count as an atom's unless the density has a maximum there.", "The values leave out spin–orbit coupling."], "structure": {"cell": {"a": 5.692, "b": 4.076, "c": 7.005}, "sites": [["Pd", "2a", 0, 0, 0], ["Pd", "2d", 0, 0.5, 0.5], ["Sn", "2e", 0.25, 0, 0.3365], ["Sb", "2f", 0.25, 0.5, 0.8325]], "relaxed_in": "r²SCAN", "starting_structure": "a calculated one from the Open Quantum Materials Database"}, "values": {"mean_charges_e": {"Pd": -0.52, "Sn": 0.64, "Sb": 0.39}, "charges_of_unlike_sites_e": {"Pd1": -0.47, "Pd2": -0.56}, "mean_basin_volumes_Å3": {"Pd": 19.1, "Sn": 20.6, "Sb": 22.6}}, "ground_state": {"method": "r²SCAN", "program": "our DFT code", "energy_above_hull_meV_per_atom": 0, "magnetic_order": "none"}, "notes_on_the_results": {"notes": ["The remaining notes are on the crystal's structure and ground state.", "The crystal's relaxation began in space group Pmc2_1 with 8 atoms in the primitive cell, and ended within 0.03 Å of the higher symmetry of space group Pmma."]}, "run_times": {"this_property": ["Our DFT code, r²SCAN single point with Bader charges (8 atoms, 540 k-points): 65 s on 4 vCPUs (Intel Xeon)."]}}